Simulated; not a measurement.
{"formula": "Sr8NiAu2", "space_group": "C2/m", "property": "orbital make-up of the electronic states", "method": {"name": "r²SCAN, with Löwdin's projections of the states", "program": "our DFT code", "known_error": "In our tests on 61 crystals, our DFT code and VASP agreed within 0.05 eV on a centre and 1 point on a share nine times in ten, but another choice of orbitals often changes a share by 10 to 60% of itself, and typically moves a centre by 0.1 eV, or by 0.3 for an early metal's d and 0.7 for a metal's p."}, "notes": ["Our DFT code projects the states on free atoms' orbitals, made orthogonal by Löwdin's method, and our own script averages over energy, so counts and shares are approximate.", "A shell's centre is the mean energy of the middle 80% of its filled states, over all its element's atoms, and its marks are the means around their 10% and 90% points. Its count includes its share of the bonds, so a formally empty shell has one too.", "Energies are from the Fermi level, and states are counted down to −12 eV. A shell may have gaps between its marks, so its centre is a mean and needn't be a level. Weight in a distant band can pull a mark far out, and the centre too.", "Densities of states are of both spins, and are converged to about 5%, except beside narrow peaks and in dips. Those at the Fermi level are averaged over about 0.1 eV, so beside a steep edge they take in its tail.", "The rest of the states lies in shells that aren't named, such as most elements' outer s, or in no orbital, as between the atoms. Most metals' empty p shells aren't projected on, so their neighbours' counts and shares take in part of that weight.", "The empty d shell of Sr is projected on for the shares, and not for the counts.", "The d shell of Sr is wide enough to take in part of the neighbours' states, so its weight at the Fermi level can be too high.", "These states are calculated without spin–orbit coupling, which would split Au 5d."], "caution": "The crystal's structure or ground state is in some doubt; see the notes after the results.", "structure": {"cell": {"a": 13.382, "b": 9.659, "c": 7.398, "beta": 107.91}, "sites": [["Sr", "4i", 0.1334, 0, 0.7538], ["Sr", "4i", 0.4208, 0, 0.2306], ["Sr", "8j", 0.1432, 0.2033, 0.2509], ["Ni", "2a", 0, 0, 0], ["Au", "4i", 0.3148, 0, 0.5578]], "relaxed_in": "r²SCAN", "starting_structure": "a calculated one from the Alexandria database"}, "values": {"filled_shells": {"Ni 3d": {"electrons_per_atom": 9.2, "centre_eV": -1.47, "lower_mark_eV": -1.6, "upper_mark_eV": -1.3}, "Au 5d": {"electrons_per_atom": 9.9, "centre_eV": -4.8, "lower_mark_eV": -4.9, "upper_mark_eV": -4.7}}, "states_at_the_fermi_level_per_eV_per_atom": 0.67, "mean_states_per_eV_per_atom_in_ranges_from_the_fermi_level": {"−1.5 to 0 eV": 0.91, "−0.3 to 0 eV": 0.59, "0 to 0.3 eV": 0.83, "0 to 1.5 eV": 1.16}, "shares_at_the_fermi_level_percent": {"Sr 4d": 68, "Ni 3d": 2, "Au 5d": 1, "the rest": 29}, "states_at_the_fermi_level_per_eV_per_atom_of_its_element": {"Sr 4d": 0.63, "Ni 3d": 0.17, "Au 5d": 0.03}}, "ground_state": {"method": "r²SCAN", "program": "our DFT code", "energy_above_hull_meV_per_atom": 39, "magnetic_order": "ferromagnetic", "kind_of_order_is_decided_in_this_method": false}, "notes_on_the_results": {"notes": ["Within 1.5 eV of the Fermi level the density of states, per eV and atom and averaged over about 0.1 eV, is highest (3.65) at −1.45 eV. It stays above half of that from −1.63 to −1.32 eV, which reaches beyond those 1.5 eV. Within 1.5 eV of the Fermi level it is lowest (0.42) at −1.00 eV.", "The remaining notes are on the crystal's structure and ground state.", "The magnetic order is undecided, since no order with opposed spins was tried. DFT often gives a metal weak moments that the real one lacks, so this one's may not be real."]}, "run_times": {"this_property": ["Our DFT code, r²SCAN single point with density of states, 6 runs (11 atoms, 810-point k-mesh for the density of states, spin-polarised): from 4.7 min (5×5×5 k-mesh) to 8.3 min (392 k-points) on 16 vCPUs (AMD EPYC), summing to 36 min.", "Our DFT code, r²SCAN single point with density of states, 2 runs (11 atoms, 392 k-points, 810-point k-mesh for the density of states, spin-polarised): 7.2 to 14 min each on 32 vCPUs (AMD EPYC).", "Together these used 21 vCPU-hours.", "Of these, the runs added for the analysis of the shells (methods run: r²SCAN) used 13 vCPU-hours.", "Of these, the runs added for the analysis of the Fermi level (methods run: r²SCAN) used 8.3 vCPU-hours.", "A calculation may also rest on runs that weren't added for it."]}}